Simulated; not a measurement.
{"formula": "ZrCrGe", "space_group": "Pnma", "property": "orbital make-up of the electronic states", "method": {"name": "r²SCAN, with Löwdin's projections of the states", "program": "our DFT code", "known_error": "In our tests on 61 crystals, our DFT code and VASP agreed within 0.05 eV on a centre and 1 point on a share nine times in ten, but another choice of orbitals often changes a share by 10 to 60% of itself, and typically moves a centre by 0.1 eV, or by 0.3 for an early metal's d and 0.7 for a metal's p."}, "notes": ["Our DFT code projects the states on free atoms' orbitals, made orthogonal by Löwdin's method, and our own script averages over energy, so counts and shares are approximate.", "A shell's centre is the mean energy of the middle 80% of its filled states, over all its element's atoms, and its marks are the means around their 10% and 90% points. Its count includes its share of the bonds, so a formally empty shell has one too.", "Energies are from the Fermi level, and states are counted down to −17 eV. A shell may have gaps between its marks, so its centre is a mean and needn't be a level. Weight in a distant band can pull a mark far out, and the centre too.", "Densities of states are of both spins, and are converged to about 5%, except beside narrow peaks and in dips. Those at the Fermi level are averaged over about 0.1 eV, so beside a steep edge they take in its tail.", "The rest of the states lies in shells that aren't named, such as most elements' outer s, or in no orbital, as between the atoms. Most metals' empty p shells aren't projected on, so their neighbours' counts and shares take in part of that weight.", "The remaining notes are on the crystal's structure and ground state.", "r²SCAN puts the magnetic metals Cr, Fe and Co too low in energy beside many of their compounds, so one that has been made can seem unstable, most of all where that element is among its competing phases.", "r²SCAN can give a metal moments that are too large, or that the real one lacks, and can choose the wrong order.", "r²SCAN's large moments on Cr made several metals' volumes over 5% too large in our tests."], "structure": {"cell": {"a": 6.789, "b": 3.791, "c": 8.035}, "sites": [["Zr", "4c", 0.0346, 0.25, 0.1706], ["Cr", "4c", 0.1296, 0.25, 0.5575], ["Ge", "4c", 0.2591, 0.25, 0.8627]], "relaxed_in": "r²SCAN", "starting_structure": "a calculated one from the Alexandria database"}, "values": {"filled_shells": {"Zr 4d": {"electrons_per_atom": 3.1, "centre_eV": -1.99, "lower_mark_eV": -5.8, "upper_mark_eV": -0.3}, "Cr 3d": {"electrons_per_atom": 5.0, "centre_eV": -1.93, "lower_mark_eV": -3.7, "upper_mark_eV": -0.6}, "Ge 4s": {"electrons_per_atom": 1.3, "centre_eV": -9.21, "lower_mark_eV": -10.0, "upper_mark_eV": -6.6}, "Ge 4p": {"electrons_per_atom": 3.2, "centre_eV": -3.05, "lower_mark_eV": -4.8, "upper_mark_eV": -1.1}}, "states_at_the_fermi_level_per_eV_per_atom": 0.6, "mean_states_per_eV_per_atom_in_ranges_from_the_fermi_level": {"−1.5 to 0 eV": 0.88, "−0.3 to 0 eV": 0.67, "0 to 0.3 eV": 0.5, "0 to 1.5 eV": 0.6}, "shares_at_the_fermi_level_percent": {"Zr 4d": 48, "Cr 3d": 35, "Ge 4p": 9, "Ge 4s": 1, "the rest": 6}, "states_at_the_fermi_level_per_eV_per_atom_of_its_element": {"Zr 4d": 0.88, "Cr 3d": 0.64, "Ge 4s": 0.013, "Ge 4p": 0.17}}, "ground_state": {"method": "r²SCAN", "program": "our DFT code", "energy_above_hull_meV_per_atom": 22, "magnetic_order": "antiferromagnetic"}, "notes_on_the_results": {"notes": ["Within 1.5 eV of the Fermi level the density of states, per eV and atom and averaged over about 0.1 eV, is highest (1.46) at −1.40 eV. It stays above half of that from −2.08 to −0.93 eV, which reaches beyond those 1.5 eV. Within 1.5 eV of the Fermi level it is lowest (0.32) at +0.75 eV.", "The remaining notes are on the crystal's structure and ground state.", "The crystal lies 22 meV per atom above another structure of this formula, one built by analogy with a form of ZrVGe, in space group I4/mmm."]}, "run_times": {"this_property": ["Our DFT code, r²SCAN single point with density of states (12 atoms, 270 k-points, 1,360-point k-mesh for the density of states, spin-polarised): 2.3 min on 16 vCPUs (AMD EPYC)."]}}